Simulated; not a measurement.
{"formula": "La2Rh3AuSb4", "space_group": "P-4m2", "property": "Mössbauer parameters", "of": {"nucleus": "197Au"}, "method": {"name": "r²SCAN", "program": "dft", "known_error": "Those of linear gold(I) were 11 to 38% too small, and those of square-planar gold(III) up to 1.9 mm/s off, most of all where the measured one is near zero."}, "notes": ["Spin–orbit coupling is left out, which can move the gradients at and beside Au and Sb. In our tests it moved some heavy elements' by next to nothing, and Bi's in Bi₂Se₃ by over half."], "values": {"sites": {"Au": {"isomer_shift_mm_per_s": null, "quadrupole_splitting_mm_per_s": -0.81, "Vzz_1e21_V_per_m2": -7.64, "asymmetry": 0, "Vzz_axis": "along c"}}}, "structure": {"cell": {"a": 4.631, "c": 10.452}, "sites": [["La", "2g", 0, 0.5, 0.2487], ["Rh", "1a", 0, 0, 0], ["Rh", "2g", 0, 0.5, 0.6155], ["Au", "1b", 0.5, 0.5, 0], ["Sb", "1c", 0.5, 0.5, 0.5], ["Sb", "1d", 0, 0, 0.5], ["Sb", "2g", 0, 0.5, 0.8624]], "relaxed_in": "r²SCAN", "starting_structure": "a calculated one from the Alexandria database"}, "ground_state": {"method": "r²SCAN", "program": "dft", "energy_above_hull_meV_per_atom": 38, "magnetic_order": "none"}, "notes_on_the_results": {"notes": ["The parameters are for atoms at rest. Velocities are for the γ ray of 77.3 keV. The splitting has the sign of eQVzz, for the ground level's tabulated quadrupole moment Q of +547 mb (Stone, IAEA, INDC(NDS)-0833, 2021).", "At Au the isomer shift comes out as +1.54 mm/s.", "By Löwdin's projections in the DFT code, Au's d orbitals hold 9.63 electrons, and dxy + dx²−y² − (dxz + dyz)/2 − dz² is +0.02, with z along the axis of Vzz. These counts move charge from anions to cations, so they compare only between sites with like neighbours, and to about 0.03 electron. A positive imbalance makes Vzz more positive, but uneven p orbitals, which aren't counted, often outweigh it.", "The isomer shift is against a source in Pt, from the density at the nucleus by a straight line that is fitted to the measured shifts of 12 sites. It misses those by nearly a fifth of their range, so the shift isn't given as a value."]}, "run_times": {"this_property": ["r²SCAN single point with electric field gradients (10 atoms, 1,800 k-points): 2.1 min on 4 vCPUs (Intel Xeon).", "r²SCAN single point with electric field gradients on a coarser k-mesh as a check (10 atoms, 784 k-points): 80 s on 4 vCPUs (Intel Xeon).", "r²SCAN single point (10 atoms, 384 k-points): 52 s on 4 vCPUs (AMD EPYC).", "Together these used 17 vCPU-minutes."]}}